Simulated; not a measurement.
{"formula": "Ba3Ti4Nb4O21", "space_group": "C2/c", "property": "spin–orbit splittings at the band edges", "method": {"name": "r²SCAN with spin–orbit coupling", "program": "dft", "known_error": "In our tests on 11 semiconductors with no atom heavier than tellurium, r²SCAN's split-off energies were typically 5% under the measured ones (in Carrier and Wei, arXiv:cond-mat/0403409), while its gaps are usually too narrow, and its spin splittings have had only one test against measurement (Sakano et al., arXiv:1205.3005)."}, "notes": ["The bands, and so the gap, were made self-consistent with spin–orbit coupling, with no atom moved.", "The crystal has an inversion, which with time reversal keeps every level twofold, so no band's spins are split.", "The remaining notes are on the crystal's structure and ground state.", "The gap in r²SCAN is typically 20 to 30% too narrow, by our tests."], "values": {"r²SCAN_gap_without_the_coupling_eV": 2.53, "r²SCAN_gap_with_the_coupling_eV": 2.53, "valence_top_at": "Γ", "conduction_bottom_at": "Γ", "valence_spin_splitting_meV": 0, "valence_spin_splitting_coefficient_α_eV_Å": 0, "conduction_spin_splitting_meV": 0, "conduction_spin_splitting_coefficient_α_eV_Å": 0}, "structure": {"cell": {"a": 15.638, "b": 9.089, "c": 11.765, "beta": 90.08}, "sites": [["Ba", "4e", 0, 0.0884, 0.25], ["Ba", "8f", 0.1995, 0.2961, 0.75], ["Ti", "8f", 0.002, 0.2564, 0.5951], ["Ti", "8f", 0.1231, 0.3811, 0.4089], ["Nb", "8f", 0.12, 0.3722, 0.0958], ["Nb", "8f", 0.1646, 0.0077, 0.4968], ["O", "4e", 0, 0.7092, 0.25], ["O", "8f", 0.0008, 0.2934, 0.4258], ["O", "8f", 0.083, 0.1034, 0.9045], ["O", "8f", 0.086, 0.1052, 0.6028], ["O", "8f", 0.1004, 0.3987, 0.9265], ["O", "8f", 0.1002, 0.4028, 0.252], ["O", "8f", 0.1017, 0.3977, 0.573], ["O", "8f", 0.1563, 0.175, 0.3979], ["O", "8f", 0.1567, 0.1725, 0.1061], ["O", "8f", 0.2392, 0.4268, 0.4015], ["O", "8f", 0.2413, 0.4259, 0.1005]], "relaxed_in": "r²SCAN", "starting_structure": "a guess, made by putting other elements into another crystal's structure, and relaxing or resizing it with learned potentials"}, "ground_state": {"method": "r²SCAN", "program": "dft", "energy_above_hull_meV_per_atom": 0, "magnetic_order": "none"}, "notes_on_the_results": {"notes": ["Without the coupling, neither edge is a threefold level that lies clear of the other bands, so no split-off energy is given."]}, "run_times": {"this_property": ["r²SCAN+SOC single point with band energies (64 atoms, 18 k-points, with a search for the band edges over many further k-points): 85 s on 16 vCPUs (AMD EPYC)."]}}